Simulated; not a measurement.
{"formula": "ThSe3", "space_group": "P2_1/m", "property": "band gap under pressure", "method": {"name": "r²SCAN+rVV10, from cells of slightly less and more volume with the shape and atoms relaxed, at 0 K", "program": "dft", "known_error": "In our tests of r²SCAN on nine mostly stiff crystals without moments, the gap's dE/d ln V was on average 1.0 eV from the measured one and its dE/dP 7 meV per GPa, though a soft crystal's error per GPa can be many times that."}, "notes": ["Its molecules, chains or layers are only weakly bound to one another, so the modulus, and any slope per GPa, is rough.", "The slopes leave out spin–orbit coupling, which can change them.", "The remaining notes are on the crystal's structure and ground state.", "The gap in r²SCAN+rVV10 is typically 20 to 30% too narrow, by our tests."], "values": {"gap_slope_with_pressure_meV_per_GPa": null, "gap_slope_with_log_volume_eV": null, "least_direct_gap_slope_with_log_volume_eV": 4.91, "hydrostatic_bulk_modulus_GPa": 28.6}, "structure": {"cell": {"a": 5.746, "b": 4.239, "c": 9.624, "beta": 97.33}, "sites": [["Th", "2e", 0.2161, 0.25, 0.3412], ["Se", "2e", 0.0355, 0.25, 0.8334], ["Se", "2e", 0.6255, 0.25, 0.8437], ["Se", "2e", 0.736, 0.25, 0.4388]], "relaxed_in": "r²SCAN+rVV10", "starting_structure": "a calculated one from the Materials Project"}, "ground_state": {"method": "r²SCAN+rVV10", "program": "dft", "energy_above_hull_meV_per_atom": 6, "band_gap_eV": 1.48, "band_gap_with_spin_orbit_eV": 1.42, "magnetic_order": "none"}, "notes_on_the_results": {"notes": ["With 2% less and more volume (steps of 0.02 in ln V), and the shape and atoms relaxed, the pressure changes by +0.64 and −0.51 GPa, which is a bulk modulus of 28.6 GPa. Each 1% of volume changes a by 0.24%, b by 0.10% and c by 0.68%, and the angles too.", "The r²SCAN+rVV10 gap changes by −76 meV when squeezed and by +61 meV when stretched. Those make no single slope, as the top of the valence bands moves to another k-point when squeezed. The squeezed side alone gives a dE/d ln V of 3.81 eV and the stretched side 3.05, and neither counts as a result.", "The least direct gap changes by −99 meV when squeezed and by +98 meV when stretched, so its dE/d ln V is 4.91 eV and its dE/dP is −171.6 meV per GPa."]}, "run_times": {"this_property": ["r²SCAN+rVV10 relaxation in a fixed cell, 9 runs (8 atoms, 180 k-points): from 8 s (1 step) to 34 s (5 steps) on 16 vCPUs (AMD EPYC), summing to 3.1 min.", "r²SCAN+rVV10 single point with band energies, 3 runs (8 atoms, 48 k-points, bands at 45 k-points): 14 to 15 s each on 4 vCPUs (AMD EPYC), summing to 44 s.", "Together these used 53 vCPU-minutes."]}}